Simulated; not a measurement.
{"formula": "AgScP2S6", "space_group": "P-31c", "property": "surface energy and band edges", "of": {"face": "(0 0 0 1)", "termination": "3 S, with P at 0.56 Å beneath it as cut"}, "method": {"name": "r²SCAN+rVV10 on a slab, with HSE06 for the band edges that are marked so", "program": "dft", "known_error": "In our tests on ten faces, ionisation energies were on average 0.4 eV off in HSE06 and 0.8 in r²SCAN, and up to 1.1 and 1.7 too low (MgO), and seven faces' affinities 0.3 and 0.4 eV off on average, and up to 0.9 and 1.2; the surface energy is untested."}, "notes": ["Layers, chains or molecules can stay where the learned potential left them, with forces under the limit, so the outer atoms' moves are unsure.", "The cut breaks no bond between nearest neighbours.", "The slab is bare and stoichiometric. A learned potential (PET-OMat) chose its cut and starting positions, from which r²SCAN+rVV10 relaxed it, with its middle held. A reconstruction may have been missed.", "The remaining notes are on the crystal's structure and ground state.", "r²SCAN+rVV10 puts Cu's and Ag's filled d levels too high, so such a compound's gap is typically 0.6 to 1.1 eV too narrow, and can close."], "values": {"surface_energy_J_per_m2": 0.14, "cleavage_energy_meV_per_A2": 17.4, "ionisation_energy_eV": 6.35, "electron_affinity_eV": 4.2, "ionisation_energy_hse06_eV": 6.79, "electron_affinity_hse06_eV": 3.83, "gap_at_face_eV": 2.15, "tensile_surface_stress_averaged_over_directions_N_per_m": 0.0, "outer_atoms_move_out_from_slab_middle_A": {"S": 0.02}}, "structure": {"cell": {"a": 6.163, "c": 12.914}, "sites": [["Ag", "2c", "1/3", "2/3", 0.25], ["Sc", "2a", 0, 0, 0.25], ["P", "4f", "1/3", "2/3", 0.6644], ["S", "12i", 0.0303, 0.3383, 0.6209]], "relaxed_in": "r²SCAN+rVV10", "starting_structure": "a measured one from the Crystallography Open Database", "slab": {"atoms": 40, "thickness_A": 25.8, "surface_cell": {"a": 6.16, "b": 6.16, "gamma": 120.0}}}, "ground_state": {"method": "r²SCAN+rVV10", "program": "dft", "energy_above_hull_meV_per_atom": 0, "magnetic_order": "none"}, "run_times": {"this_property": ["The learned potential PET-OMat, first guess at the structure, which DFT may not use (20 atoms): 14 s on 4 vCPUs (AMD EPYC).", "The learned potential PET-OMat, screening and relaxations of candidate slabs, 2 runs: 6.5 min (at most 200 atoms, 1 face) and 9.0 min (at most 128 atoms, 12 faces) on 16 vCPUs (AMD EPYC).", "r²SCAN+rVV10 relaxation in a fixed cell, 2 runs (9 k-points, cell with vacuum): 12 s (20 atoms, 4 steps) and 14 s (40 atoms, 2 steps) on 16 vCPUs (AMD EPYC).", "r²SCAN+rVV10 single point, 3 runs (20 atoms): from 9 s (32 k-points) to 18 s (4 k-points, cell with vacuum) on 4 vCPUs (AMD EPYC), summing to 42 s.", "r²SCAN+rVV10 single point (40 atoms, 16 k-points, cell with vacuum): 10 s on 16 vCPUs (AMD EPYC).", "r²SCAN+rVV10 single point with band energies (40 atoms, 16 k-points, bands at 8 k-points, cell with vacuum): 12 s on 16 vCPUs (AMD EPYC).", "r²SCAN+rVV10 single point with band energies (20 atoms, 32 k-points, bands at 1 k-point): 12 s on 4 vCPUs (AMD EPYC).", "HSE06 single point with band energies (20 atoms, 32 k-points, bands at 4 k-points): 44 s on 16 vCPUs (AMD EPYC).", "HSE06 single point (20 atoms, 4 k-points, cell with vacuum): 44 s on 16 vCPUs (AMD EPYC).", "Together these used 4.8 vCPU-hours."]}}